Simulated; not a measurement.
{"formula": "LiPF", "space_group": "P-3m1", "property": "band gap", "method": {"name": "HSE06, without phonons or spin–orbit coupling, but for the values that name the coupling", "program": "dft", "known_error": "In our tests on 150 semiconductors to which it gave 1 to 4 eV, HSE06 missed the measured gap by 0.3 eV on average, and was up to about 1 eV too narrow in ionic ones."}, "notes": ["HSE06's band edges were sought on its k-mesh, at points where the ground state's bands lie at or near their edges, and where its own levels pointed to a narrower gap. So a place that symmetry doesn't fix is usually taken from those bands, and is only rough.", "Coordinates of k are in the reciprocal axes of the conventional cell."], "values": {"band_gap_eV": 2.74, "gap_type": "indirect", "valence_top_at": "near k = (0.15, 0.15, 0)", "conduction_bottom_at": "near k = (0, 0.37, 0.3)", "least_direct_gap_eV": 3.03, "least_direct_gap_at": "near k = (0.3, 0, 0.02)", "band_gap_with_spin_orbit_eV": 2.74}, "structure": {"cell": {"a": 3.23, "c": 9.19}, "sites": [["Li", "2d", "1/3", "2/3", 0.1034], ["P", "2d", "1/3", "2/3", 0.4331], ["F", "2d", "1/3", "2/3", 0.8884]], "relaxed_in": "r²SCAN+rVV10", "starting_structure": "a calculated one from the Alexandria database"}, "ground_state": {"method": "r²SCAN+rVV10", "program": "dft", "energy_above_hull_meV_per_atom": 93, "band_gap_eV": 2.17, "magnetic_order": "none"}, "notes_on_the_results": {"notes": ["Spin–orbit coupling doesn't change the gap in r²SCAN on this structure, and so is taken not to change HSE06's."]}, "run_times": {"this_property": ["HSE06 single point with band energies (6 atoms, 144 k-points, bands at 8 k-points): 10 s on 16 vCPUs (Intel Xeon).", "r²SCAN single point, 2 runs (6 atoms): 4 s (144 k-points) and 6 s (576 k-points) on 4 vCPUs (Intel Xeon).", "r²SCAN single point with band energies, 3 runs (6 atoms, 144 k-points): from 4 s (bands at 15 k-points) to 7 s (bands at 124 k-points) on 4 vCPUs (Intel Xeon), summing to 16 s.", "r²SCAN+SOC single point with band energies (6 atoms, 144 k-points, with a search for the band edges over many further k-points): 10 s on 16 vCPUs (Intel Xeon).", "Together these used 7.1 vCPU-minutes.", "Of these, the runs added for a study of the band edges with spin–orbit coupling (methods run: r²SCAN, r²SCAN+SOC) used 4.4 vCPU-minutes.", "A calculation may also rest on runs that weren't added for it."]}}